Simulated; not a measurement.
{"formula": "Sr2ScGaO5", "space_group": "Ima2", "property": "point defect", "of": {"defect": "Li on Sr's site"}, "method": {"name": "r²SCAN supercell at one k-point, searched from several starting structures in PBEsol, corrected for its size, and set against HSE06's band edges", "program": "VASP 6.6.1, with our DFT code for the band edges and the permittivity, and pydefect 0.10.1 for the correction", "known_error": "Twenty-four acceptors' levels were 0.26 eV from measured ones on average, and mostly too deep, and localised holes were up to 0.8 eV too deep; formation energies were 0.5 eV off for Schottky and Frenkel pairs, nearly all in halides, and a like calculation of neutral oxygen vacancies was 0.8 eV off."}, "notes": ["Charges from +1 to −1 were calculated, in a supercell of 90 atoms whose images lie 11.8 Å apart. There, at one mean-value k-point, away from Γ, VASP relaxed eleven defect structures with PBEsol, and then, with r²SCAN, the best at each charge that the defect held. A relaxation stops, often at its first step in the second functional, once it is predicted to gain under 4 meV more in the first or 8 meV in the second, and that gain is counted. One that runs out of steps may have up to 50 meV left. The size correction (after Kumagai and Oba) uses a static permittivity of 12 to 21 by axis.", "The remaining notes are on the crystal's structure and ground state.", "The gap in r²SCAN is typically 20 to 30% too narrow, by our tests."], "caution": "Some of these results are doubtful; see the notes after them.", "structure": {"cell": {"a": 15.112, "b": 5.925, "c": 5.697}, "sites": [["Sr", "8c", 0.1116, 0.0205, 0], ["Sc", "4a", 0, 0, 0.4937], ["Ga", "4b", 0.25, 0.5722, 0.0238], ["O", "4b", 0.25, 0.6592, 0.3447], ["O", "8c", 0.012, 0.7465, 0.2459], ["O", "8c", 0.1441, 0.0663, 0.4721]], "relaxed_in": "r²SCAN", "starting_structure": "a calculated one from the Materials Project"}, "values": {"host_band_gap_eV": 4.5, "stable_charges": [0, -1], "further_charges_may_be_stable": true, "transition_levels": [{"charges": "0/-1", "above_valence_band_eV": 0.85, "below_conduction_band_eV": 3.65, "kind": "hole localised at the defect"}], "formation_energy_with_fermi_level_at_valence_band_top_eV": {"0": 2.12, "-1": 2.97}, "formation_energy_with_fermi_level_in_mid_gap_eV": 0.72, "growth_for_these_energies": {"favours_the_defect": "most", "chemical_potentials_from_elements_at_0_K_eV": {"Li": -2.49, "Sr": -4.85}, "in_equilibrium_with": ["O₂ gas at 1000 K and 1 bar", "solid LiGaO₂ from the Materials Project", "solid LiScO₂ from the Materials Project"]}, "unpaired_electrons": {"0": 1, "-1": 0}, "capture_of_a_carrier": {"charge_before": 0, "captures": "electron", "zero_phonon_line_eV": 3.65, "relaxation_energy_eV": 1.15, "mean_phonon_energy_meV": 57, "huang_rhys_factor": 20.2, "classical_barrier_to_nonradiative_capture_eV": 1.35, "emission_peak_if_radiative_eV": 2.5, "emission_width_at_300_K_eV": 0.67}}, "ground_state": {"method": "r²SCAN", "program": "our DFT code", "energy_above_hull_meV_per_atom": 0, "magnetic_order": "none"}, "notes_on_the_results": {"notes": ["Aligned by the mean electrostatic potential, HSE06's valence-band top lies 0.76 eV below r²SCAN's, and its conduction-band bottom 0.33 eV above r²SCAN's, whose gap is 3.41 eV with the supercell's settings. Unless it is said below, a deep level stays put while those edges move, so its depth changes by that edge's shift.", "At the level (0/−1) the hole is localised on a pair of O that were 2.79 Å apart. Its energy is taken from the orbital that it empties, in the distorted cell with that orbital filled, since r²SCAN would spread it out, and moves with the valence-band top from r²SCAN to HSE06. It isn't known whether the defect can turn positive, since no starting structure put a second hole into the first one's distortion.", "At a charge of −1, it has 4 O at 2.00 to 2.48 Å, where Sr had 7 O at 2.50 to 2.75 Å (of which 4 O are now 2.88 to 3.78 Å away), and lies 0.9 Å off the site. At a charge of 0 the defect has the localised hole. It is shared by two O, which close from 2.79 to 2.50 Å and hold 42% and 38% of its orbital.", "At a charge of 0 the defect can capture an electron from the conduction-band bottom, which frees 3.65 eV. The atoms then move, by 2.7 amu^½ Å in mass-weighted distance, and give 1.15 eV to phonons, so the emission peaks at 2.50 eV. Of that relaxation, 0.34 eV is the correction for the cell's size, mostly for the ions' polarisation beyond it. The motion and its forces are only those within the cell. By the forces that set off that motion, the phonons' mean energy is 57 meV, and so the Huang–Rhys factor is 20. That makes the band 0.60 eV wide at half its height in the cold, and 0.67 eV at 300 K. The two states' parabolas cross 1.4 eV up, which is the classical barrier to capture without light. Any error in HSE06's gap passes into these energies. Stiff modes rule the phonons' mean energy, so the Huang–Rhys factor is a lower bound. The electron is taken from its band's edge, though by this method it first traps itself in this crystal, by perhaps 0.18 eV, which would lower the zero-phonon line by as much. In our tests in GaN, this method's emission peaks were 0.15 to 0.9 eV too low.", "By this method a hole also traps itself in the perfect crystal, by 0.45 eV, so no more than the rest of its depth binds it to the defect.", "With the Fermi level at the valence-band top, the formation energy is 4.01 eV at a charge of +1. By these runs that charge is never stable, and in a larger cell the defect may not keep it.", "O₂ is taken as no richer than at 1000 K and 1 bar, and all else is at 0 K. With the Fermi level less than 1.53 eV below the conduction-band bottom its energy is below zero, so it would form until it had pushed the Fermi level back.", "Only the nearest neighbours are listed, so longer bonds may be left out. HSE06 often makes so wide a gap too narrow, by a few tenths of an eV or, in the widest, by over 2 eV, so levels may lie further from one edge or both than is given, and one just inside the true gap may be missed. The edges' error also passes into the formation energies of charged states, and of those with a shallow or localised carrier."]}, "run_times": {"this_property": ["Our DFT code, r²SCAN single point (18 atoms, 32 k-points): 11 s on 4 vCPUs (AMD EPYC).", "Our DFT code, HSE06 single point (18 atoms, 32 k-points): 54 s on 16 vCPUs (AMD EPYC).", "Our DFT code, r²SCAN single point with band energies (18 atoms, 75 k-points, bands at 4 k-points): 16 s on 4 vCPUs (AMD EPYC).", "Our DFT code, r²SCAN DFPT Γ-point phonons, permittivity and Born charges with their ground state (18 atoms, 32 k-points, further k-points of its own for the field's response): 6.7 min on 4 vCPUs (AMD EPYC 7R43).", "pydefect, finite-size charge corrections, 25 runs: 2 to 3 s each on 4 vCPUs (AMD EPYC), summing to 61 s.", "Its runs, timed or not, include those on the perfect crystal, and any on an element, but not those behind its hull of competing phases."]}}